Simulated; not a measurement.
{"formula": "BaTb2S4", "space_group": "Pnma", "property": "refractive index and optical absorption", "method": {"name": "r²SCAN+rVV10 by independent particles, moved to HSE06's gap, without excitons, local fields, phonons or spin–orbit coupling", "program": "our DFT code"}, "notes": ["The 4f electrons of Tb are held in the core, so every transition from or to them is missing, and the real crystal can absorb light below these onsets.", "The onsets share the error of HSE06's gap. In our tests on six semiconductors with 4f electrons in the core, HSE06's gap was narrower than the measured one, mostly an edge of absorption, by 0.35 eV on average and by up to 0.6.", "The remaining notes are on the crystal's structure and ground state.", "Tb is calculated as trivalent, with its 4f electrons held in the core, so their moment and levels are left out. Its PAW file is pslibrary's, regenerated with an added f projector that was set by agreement with VASP.", "The gap in r²SCAN+rVV10 is usually too narrow, but the 4f levels that are left out, above all Pr's and Tb's, can really lie inside a wide gap, and make the real one narrower still."], "values": {"refractive_index_at_long_wavelengths": 2.35, "electronic_permittivity": 5.54, "refractive_index_at_589_nm": 2.48, "refractive_index_at_589_nm_by_polarisation": {"along a": 2.44, "along b": 2.5, "along c": 2.48}, "birefringence_at_long_wavelengths": 0.05, "birefringence_at_589_nm": 0.064, "abbe_number": null, "onset_of_direct_absorption_at_1_per_μm_eV": 3.35, "onset_above_band_gap_eV": 0.77, "onset_of_direct_absorption_at_10_per_μm_eV": 3.97, "direct_absorption_at_589_nm_per_μm": 0, "efficiency_of_an_ideal_solar_cell_0.5_μm_thick_by_direct_absorption_percent": 2.5}, "structure": {"cell": {"a": 12.22, "b": 4.044, "c": 14.525}, "sites": [["Ba", "4c", 0.2432, 0.25, 0.1614], ["Tb", "4c", 0.0697, 0.25, 0.392], ["Tb", "4c", 0.0781, 0.25, 0.8979], ["S", "4c", 0.0808, 0.25, 0.5781], ["S", "4c", 0.2916, 0.25, 0.8345], ["S", "4c", 0.3737, 0.25, 0.5229], ["S", "4c", 0.4791, 0.25, 0.2827]], "relaxed_in": "r²SCAN+rVV10", "starting_structure": "a calculated one from the Materials Project"}, "ground_state": {"method": "r²SCAN+rVV10", "program": "our DFT code", "energy_above_hull_meV_per_atom": 0, "magnetic_order_without_4f_moments": "none"}, "notes_on_the_results": {"notes": ["Every transition is moved up by 0.55 eV, which makes the least direct gap 2.58 eV, as in HSE06. That is also its band gap.", "The transition across r²SCAN+rVV10's least direct gap, at Γ, is forbidden or nearly so: its Kane energy 2|p|²/m is under 0.01 eV. The first transition at that point whose mean Kane energy is 1 eV or more lies 1.01 eV higher.", "Direct absorption that is under 1 per μm, but can still matter in a thick piece, begins at the least direct gap of 2.58 eV.", "Some polarisation reaches 1 per μm at 3.16 eV, and at 3.47 eV all of them do, a spread of 0.32 eV. By axis, it is first reached at 3.37 eV along a, 3.47 eV along b and 3.16 eV along c.", "Up to 10 eV, the mean ε₂, smoothed, has peaks of 8.0 at 4.8 eV and 8.3 at 7.1 eV.", "The mean index rises by 0.1024 from 656 to 486 nm, for an Abbe number of 14.4, which doesn't count, since the crystal absorbs at or near those wavelengths.", "Sunlight (AM1.5G) offers 5.3 mA/cm² above the band gap of 2.58 eV, of which a film 500 nm thick on a mirror, with no reflection at its front, absorbs 1.2. With only the radiative loss of a perfect absorber with that gap, a film's efficiency would be 2.5%."], "on_the_method": {"known_error": "We have no test with 4f electrons held in the core, and in our tests on 54 other crystals with direct gaps over 1.2 eV, it missed the refractive index measured below the gap by 3% on average."}}, "run_times": {"this_property": ["Our DFT code, HSE06 single point with band energies (28 atoms, 12 k-points, bands at 2 k-points): 3.2 min on 32 vCPUs (AMD EPYC).", "Our DFT code, r²SCAN+rVV10 single point with independent-particle optics, 2 runs (28 atoms, 24 k-points): 34 s (1 k-point for the optics, 109 empty bands) and 10 min (190 empty bands) on 16 vCPUs (AMD EPYC).", "Together these used 4.5 vCPU-hours."]}}